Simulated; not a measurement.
{"formula": "Cu2MgSiS4", "space_group": "Pmn2_1", "property": "lattice thermal conductivity", "of": {"temperature_K": 300}, "method": {"name": "the phonons' Boltzmann equation with three-phonon, four-phonon and isotope scattering, and wave-like tunnelling between branches, on forces from r²SCAN", "program": "The DFT code, phono3py 4.13 and FourPhonon 1.3, with our own scripts for the force constants", "known_error": "In our test of r²SCAN near 300 K on 44 crystals that are bonded in three dimensions, it lay typically 13% above single crystals' measured values and 50% above polycrystals', and one in ten was off by a factor of 2."}, "notes": ["The conductivity is a mean over directions, for the perfect lattice as it is at 0 K, whether or not that survives to this temperature.", "The force constants were fitted to the forces in 86 randomly displaced supercells, with Born charges found by perturbation theory with r²SCAN.", "The strongest bonds set the cubic forces' share, which says little of a loosely held atom.", "The carriers' medians are weighted by the heat that each mode carries, and that of the free path needn't be the product of the other two. These medians follow whichever modes still carry the heat, so more scattering can raise them.", "Branches are counted from the lowest at each wavevector.", "The phonons' mesh has 441 wavevectors, and a listed mode's share of the heat is that of all its equivalent wavevectors together. The modes nearest Γ also stand for the longer waves that the mesh misses, so their shares, and those of the lowest frequencies, depend on the mesh.", "Tunnelling between branches is in the conductivity, and is left out of the shares of the heat and of the medians. Tunnelling isn't calculated again for any figure in grains, with one isotope or without four-phonon scattering.", "The grains' walls are taken to scatter every phonon.", "Wavevectors q are in the reciprocal axes of the conventional cell.", "The remaining notes are on the crystal's structure and ground state.", "r²SCAN puts Cu's and Ag's filled d levels too high, so such a compound's gap is typically 0.6 to 1.1 eV too narrow, and can close."], "values": {"conductivity_W_per_m_K": 4.7, "conductivity_by_axis_W_per_m_K": {"a": 5.3, "b": 4.1, "c": 4.8}, "isotopically_pure_conductivity_W_per_m_K": 4.8, "conductivity_in_100_nm_grains_W_per_m_K": 2.2, "lattice_thermal_diffusivity_mm2_per_s": 2.5, "isochoric_heat_capacity_MJ_per_m3_K": 1.93, "heat_carriers": {"median_free_path_nm": 130, "median_speed_km_per_s": 2.7, "median_lifetime_ps": 42, "percent_of_heat_capacity_that_carries_half_the_heat": 0.33}, "frequency_below_which_heat_is_carried_cm-1": {"50%": 37, "90%": 68}, "percent_of_heat_by_frequency_cm-1": {"0 to 20": 15, "20 to 40": 41, "40 to 60": 29, "60 to 80": 7, "80 to 100": 1, "100 to 120": 1, "120 to 140": 1, "over 140": 4}, "percent_of_heat_by_branch": {"1": 38, "2": 37, "3": 17, "4": 1, "5": 1, "6": 0, "7 to 48": 7}, "modes_that_carry_the_most_heat": [{"branch": 1, "at": "q = (1/7, 0, 0)", "equivalent_wavevectors": 2, "frequency_cm-1": 18, "speed_km_per_s": 2.8, "lifetime_ps": 230, "percent_of_heat": 4.5}, {"branch": 2, "at": "q = (1/7, 0, 0)", "equivalent_wavevectors": 2, "frequency_cm-1": 19, "speed_km_per_s": 2.9, "lifetime_ps": 200, "percent_of_heat": 4.0}, {"branch": 2, "at": "q = (0, 0, 1/9)", "equivalent_wavevectors": 2, "frequency_cm-1": 16, "speed_km_per_s": 2.6, "lifetime_ps": 240, "percent_of_heat": 3.6}, {"branch": 1, "at": "q = (0, 1/7, 0)", "equivalent_wavevectors": 2, "frequency_cm-1": 21, "speed_km_per_s": 2.8, "lifetime_ps": 160, "percent_of_heat": 3.6}, {"branch": 3, "at": "q = (1/7, 0, 0)", "equivalent_wavevectors": 2, "frequency_cm-1": 37, "speed_km_per_s": 5.4, "lifetime_ps": 49, "percent_of_heat": 3.4}, {"branch": 1, "at": "q = (0, 0, 1/9)", "equivalent_wavevectors": 2, "frequency_cm-1": 16, "speed_km_per_s": 2.6, "lifetime_ps": 210, "percent_of_heat": 3.2}, {"branch": 2, "at": "q = (1/7, 1/7, 1/9)", "equivalent_wavevectors": 8, "frequency_cm-1": 36, "speed_km_per_s": 3.0, "lifetime_ps": 45, "percent_of_heat": 3.2}, {"branch": 3, "at": "q = (0, 0, 1/9)", "equivalent_wavevectors": 2, "frequency_cm-1": 39, "speed_km_per_s": 6.2, "lifetime_ps": 36, "percent_of_heat": 3.2}], "heat_capacity_weighted_anharmonic_linewidth_percent_of_frequency": 2.7, "cubic_forces_at_classical_thermal_displacements_percent_of_harmonic": 20, "four_phonon_percent_of_heat_carrying_phonons_scattering": 13, "tunnelling_percent_of_conductivity": 4}, "structure": {"cell": {"a": 7.543, "b": 6.406, "c": 6.17}, "sites": [["Cu", "4b", 0.2479, 0.1766, 0], ["Mg", "2a", 0, 0.3439, 0.4897], ["Si", "2a", 0, 0.678, 0.9919], ["S", "2a", 0, 0.3587, 0.889], ["S", "2a", 0, 0.6953, 0.3389], ["S", "4b", 0.2284, 0.8379, 0.8691]], "relaxed_in": "r²SCAN", "starting_structure": "a measured one from the Crystallography Open Database"}, "ground_state": {"method": "r²SCAN", "program": "dft", "energy_above_hull_meV_per_atom": 2, "magnetic_order": "none"}, "notes_on_the_results": {"notes": ["The conductivity would be 14% higher without four-phonon scattering, and unchanged in the relaxation-time approximation.", "Our own correction for the longest sound waves, which phono3py's mesh samples poorly, gives 21% of the conductivity.", "A separate calculation of its harmonic spectrum, by frozen waves, found no imaginary mode at its own wavevectors."]}, "run_times": {"this_property": ["Drawing of randomly displaced supercells: 2 s on 4 vCPUs (AMD EPYC).", "r²SCAN single point, 44 runs: from 7 s (64 atoms, 4 k-points) to 34 s (80 atoms, 2×2×2 k-mesh) on 16 vCPUs, summing to 11 min.", "r²SCAN single point, 41 runs: from 12 s (64 atoms, 4 k-points) to 75 s (80 atoms, 4 k-points) on 4 vCPUs, summing to 25 min.", "r²SCAN single point, 5 runs (80 atoms): from 3 s (2×2×2 k-mesh) to 4 s (9 k-points) on one H100 GPU, summing to 17 s.", "r²SCAN DFPT permittivity and Born charges with their ground state (16 atoms, 54 k-points, 54-point k-mesh for the density and further k-points of its own for the field's response): 2.8 min on 4 vCPUs (Intel Xeon 6975P-C).", "phono3py and FourPhonon, phonon Boltzmann transport with three-phonon scattering and randomly sampled four-phonon processes, after a fit of force constants to given forces (16 atoms, 441 three-phonon q-points): 2.1 min on 16 vCPUs (AMD EPYC).", "Together these used 5.5 vCPU-hours and 17 s of an H100."]}}